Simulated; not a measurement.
{"formula": "Na2Zn3(SeO3)4·2H2O", "space_group": "C2/c", "property": "effective masses", "method": {"name": "r²SCAN+rVV10 without spin–orbit coupling or phonons, as the bare bands' conductivity masses, averaged over each edge's carriers at 300 K", "program": "The DFT code and BoltzTraP2 26.3.1"}, "notes": ["The layers lie in the bc plane.", "A carrier's mass is the harmonic mean over directions.", "The distance to the next band is the least at one k-point, among the states within 0.1 eV of the edge.", "Coordinates of k are in the reciprocal axes of the conventional cell.", "The remaining notes are on the crystal's structure and ground state.", "The gap in r²SCAN+rVV10 is typically 20 to 30% too narrow, by our tests."], "caution": "Some of these results are doubtful; see the notes after them.", "values": {"electron_mass_mₑ": 3.2, "electron_masses_by_direction_mₑ": {"at 2° from a": 1.7, "along b": 3.9, "at 2° from the normal to the ab plane": 11}, "electron_mass_within_layers_mₑ": 5.3, "electron_density_of_states_mass_mₑ": 4.5, "effective_density_of_conduction_states_at_300_K_per_cm3": 2.4e+20, "conduction_bottom_at": "zone-boundary point k = (1, 0, 0)", "distance_to_the_next_conduction_band_eV": 0.0, "hole_mass_mₑ": 5.5, "hole_masses_by_direction_mₑ": {"at 2° from a": 3.5, "along b": 4.5, "at 2° from the normal to the ab plane": 24}, "hole_mass_within_layers_mₑ": 7.4, "hole_density_of_states_mass_mₑ": 7.0, "effective_density_of_valence_states_at_300_K_per_cm3": 4.7e+20, "valence_top_at": "zone-boundary point k = (0.5, 0.5, −0.5)", "distance_to_the_next_valence_band_eV": 0.0}, "structure": {"cell": {"a": 14.534, "b": 6.475, "c": 14.815, "beta": 102.2}, "sites": [["Na", "8f", 0.1165, 0.1516, 0.4764], ["Zn", "4e", 0, 0.1553, 0.25], ["Zn", "8f", 0.0126, 0.342, 0.8806], ["H", "8f", 0.2015, 0.5007, 0.8827], ["H", "8f", 0.2307, 0.2715, 0.3824], ["Se", "8f", 0.1108, 0.3158, 0.0993], ["Se", "8f", 0.1561, 0.1363, 0.7604], ["O", "8f", 0.0085, 0.3436, 0.1438], ["O", "8f", 0.0581, 0.0913, 0.6746], ["O", "8f", 0.0689, 0.1976, -0.0029], ["O", "8f", 0.1141, 0.4329, 0.5735], ["O", "8f", 0.1195, 0.3419, 0.8151], ["O", "8f", 0.1384, 0.074, 0.3228], ["O", "8f", 0.2565, 0.1029, 0.5812]], "relaxed_in": "r²SCAN+rVV10", "starting_structure": "a calculated one from the Materials Project"}, "ground_state": {"method": "r²SCAN+rVV10", "program": "dft", "energy_above_hull_meV_per_atom": 7, "magnetic_order": "none"}, "notes_on_the_results": {"notes": ["HSE06 puts the valence top at Γ, so the holes' masses may differ from these."], "on_the_method": {"known_error": "We have no test on bands as narrow as its electrons' and holes', whose masses depend strongly on the functional, and whose real carriers often hop as small polarons."}}, "run_times": {"this_property": ["r²SCAN+rVV10 single point with band energies, 6 runs (54 atoms, 15 k-points): from 8 s (bands at 1 k-point) to 2.8 min (bands at 320 k-points) on 16 vCPUs (AMD EPYC), summing to 8.3 min.", "BoltzTraP2, band interpolation and Boltzmann transport (54 atoms, 11 bands, 377 irreducible k-points): 3 s on 4 vCPUs (Intel Xeon).", "Together these used 2.2 vCPU-hours."]}}